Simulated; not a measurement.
{"formula": "Mg2SiO4", "space_group": "Pnma", "property": "point defect", "of": {"defect": "Li on Mg's site", "site": ["Mg", "4a", 0, 0, 0]}, "method": {"name": "r²SCAN supercell at one k-point, searched from several starting structures in PBEsol, corrected for its size, and set against HSE06's band edges", "program": "VASP 6.6.1, with our DFT code for the band edges and the permittivity, and pydefect 0.10.1 for the correction", "known_error": "Twenty-four acceptors' levels were 0.26 eV from measured ones on average, and mostly too deep, and localised holes were up to 0.8 eV too deep; formation energies were 0.5 eV off for Schottky and Frenkel pairs, nearly all in halides, and a like calculation of neutral oxygen vacancies was 0.8 eV off."}, "notes": ["The remaining notes are on the crystal's structure and ground state.", "The gap in r²SCAN is typically 20 to 30% too narrow, by our tests."], "caution": "Some of these results are doubtful; see the notes after them.", "values": {"host_band_gap_eV": 6.7, "stable_charges": [0, -1], "further_charges_may_be_stable": true, "transition_levels": [{"charges": "0/-1", "above_valence_band_eV": 1.87, "below_conduction_band_eV": 4.83, "kind": "hole localised at the defect"}], "formation_energy_with_fermi_level_at_valence_band_top_eV": {"0": 1.41, "-1": 3.28}, "formation_energy_with_fermi_level_in_mid_gap_eV": -0.06, "growth_for_these_energies": {"favours_the_defect": "most", "chemical_potentials_from_elements_at_0_K_eV": {"Li": -2.98, "Mg": -5.0}, "in_equilibrium_with": ["O₂ gas at 1000 K and 1 bar", "solid Li₂SiO₃ from the Materials Project"]}, "unpaired_electrons": {"0": 1, "-1": 0}, "capture_of_a_carrier": {"charge_before": 0, "captures": "electron", "zero_phonon_line_eV": 4.83, "relaxation_energy_eV": 1.39, "mean_phonon_energy_meV": 79, "huang_rhys_factor": 17.6, "classical_barrier_to_nonradiative_capture_eV": 2.12, "emission_peak_if_radiative_eV": 3.44, "emission_width_at_300_K_eV": 0.82}}, "structure": {"cell": {"a": 10.184, "b": 5.974, "c": 4.752}, "sites": [["Mg", "4a", 0, 0, 0], ["Mg", "4c", 0.2232, 0.25, 0.4913], ["Si", "4c", 0.4062, 0.25, 0.9259], ["O", "4c", 0.0535, 0.25, 0.7221], ["O", "4c", 0.4085, 0.25, 0.2659], ["O", "8d", 0.163, 0.5326, 0.2764]], "relaxed_in": "r²SCAN", "starting_structure": "a measured one from the Crystallography Open Database"}, "ground_state": {"method": "r²SCAN", "program": "our DFT code", "energy_above_hull_meV_per_atom": 0, "magnetic_order": "none"}, "notes_on_the_results": {"notes": ["Charges from +1 to −1 were calculated, in a supercell of 112 atoms whose images lie 11.2 Å apart. There, at one mean-value k-point, away from Γ, VASP relaxed eight defect structures with PBEsol, and then, with r²SCAN, the best at each charge that the defect held. A relaxation stops, often at its first step in the second functional, once it is predicted to gain under 4 meV more in the first or 8 meV in the second, and that gain is counted. One that runs out of steps may have up to 50 meV left. The size correction (after Kumagai and Oba) uses a static permittivity of 6.7 to 7.2 by axis. Of two sites it is on the one that is lowest at a charge of −1, by 0.48 eV in PBEsol. Its other charges were started only there, and on another site its levels may differ.", "Aligned by the mean electrostatic potential, HSE06's valence-band top lies 0.86 eV below r²SCAN's, and its conduction-band bottom 0.19 eV above r²SCAN's, whose gap is 5.65 eV with the supercell's settings. Unless it is said below, a deep level stays put while those edges move, so its depth changes by that edge's shift.", "At the level (0/−1) the hole is localised on a single O (one with 1 Li, 2 Mg and 1 Si neighbours). Its energy is taken from the orbital that it empties, in the distorted cell with that orbital filled, since r²SCAN would spread it out, and moves with the valence-band top from r²SCAN to HSE06. It isn't known whether the defect can turn positive, since no starting structure put a second hole into the first one's distortion.", "At a charge of −1, it has 6 O at 2.09 to 2.21 Å, where Mg had 6 O at 2.07 to 2.13 Å. At a charge of 0 the defect has the localised hole. 76% of its orbital is on one O, with 13% on another O nearby. The first O's bond to Si, of 1.62 Å, lengthens by 0.07 Å, its 2 bonds to Mg, of 2.01 to 2.14 Å, lengthen by between 0.13 and 0.19 Å, and its bond to Li, of 2.21 Å, lengthens by 0.27 Å.", "At a charge of 0 the defect can capture an electron from the conduction-band bottom, which frees 4.83 eV. The atoms then move, by 1.7 amu^½ Å in mass-weighted distance, and give 1.39 eV to phonons, so the emission peaks at 3.44 eV. Of that relaxation, 0.40 eV is the correction for the cell's size, mostly for the ions' polarisation beyond it. The motion and its forces are only those within the cell. By the forces that set off that motion, the phonons' mean energy is 79 meV, and so the Huang–Rhys factor is 18. That makes the band 0.78 eV wide at half its height in the cold, and 0.82 eV at 300 K. The two states' parabolas cross 2.1 eV up, which is the classical barrier to capture without light. Any error in HSE06's gap passes into these energies. Stiff modes rule the phonons' mean energy, so the Huang–Rhys factor is a lower bound. In our tests in GaN, this method's emission peaks were 0.15 to 0.9 eV too low.", "By this method a hole also traps itself in the perfect crystal, by 0.74 eV, so no more than the rest of its depth binds it to the defect.", "O₂ is taken as no richer than at 1000 K and 1 bar, and all else is at 0 K. With the Fermi level less than 3.41 eV below the conduction-band bottom its energy is below zero, so it would form until it had pushed the Fermi level back.", "Only the nearest neighbours are listed, so longer bonds may be left out. HSE06 often makes so wide a gap too narrow, by a few tenths of an eV or, in the widest, by over 2 eV, so levels may lie further from one edge or both than is given, and one just inside the true gap may be missed. The edges' error also passes into the formation energies of charged states, and of those with a shallow or localised carrier.", "The remaining notes are on the crystal's structure and ground state.", "Only estimates put some other structures of this formula higher, so one may still be lower. They rest partly on a stored DFT result in ABINIT's r²SCAN, shifted by a fit to the scale of our DFT code's r²SCAN, and partly on structures that a learned potential relaxed, and DFT didn't."]}, "run_times": {"this_property": ["Our DFT code, r²SCAN single point (28 atoms, 36 k-points): 11 s on 4 vCPUs (AMD EPYC).", "Our DFT code, HSE06 single point (28 atoms, 16 k-points): 35 s on 16 vCPUs (AMD EPYC).", "Our DFT code, r²SCAN single point with band energies (28 atoms, 90 k-points, bands at 4 k-points): 19 s on 4 vCPUs (AMD EPYC).", "Our DFT code, r²SCAN DFPT Γ-point phonons, permittivity and Born charges with their ground state (28 atoms, 36 k-points, further k-points of its own for the field's response): 73 s on 16 vCPUs (Intel Xeon).", "pydefect, finite-size charge corrections, 16 runs: 2 to 5 s each on 4 vCPUs (AMD EPYC), summing to 47 s.", "Its runs, timed or not, include those on the perfect crystal, and any on an element, but not those behind its hull of competing phases."]}}